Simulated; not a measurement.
{"film": "amorphous In–Ga–Zn oxide (In:Ga:Zn = 1:3:2)", "defect": "an oxygen vacancy", "method": "Plane-wave PAW DFT in VASP 6.6.1, with the potentials In_d, Ga_d_GW, Zn, O and H, at 450 eV, in a periodic amorphous cell of about 72 metal atoms, made self-consistent at the one k-point (¼, ¼, ¼). Each run begins with a rough one in PBEsol, which in a charged cell gives a BRMIX warning, as it starts from neutral atoms. Every run is a single point at a structure that r²SCAN relaxed in our DFT code, in a cell that a learned potential had quenched. A defect's structure is a minimum from a search about one site. It needn't be the lowest there, nor its charge the stable one. The cell has one defect for about 100 O, and a uniform background cancels any charge. Its O are matched to the perfect film's by the least movement, which also names any vacant site, and a distance from the defect is from the nearest of that site and its H. r²SCAN and LAK are meta-GGAs, and HSE06 is a screened hybrid. A hyperfine coupling, as ESR or ENDOR sees it, is between the cell's one unpaired electron and a nucleus, with the atoms at rest, scalar relativity and no spin–orbit coupling. It has an isotropic (Fermi contact) part and a dipolar one, and its principal values include both. The core's polarisation is included for O, and left out for the metals. The nuclear g-factors are 5.586 for ¹H, −0.758 for ¹⁷O, 1.231 for ¹¹⁵In, 1.344 for ⁶⁹Ga and 0.350 for ⁶⁷Zn, from PySCF's table. An atom's spin is that within its own sphere, so the atoms' spins add up to less than one, and H's small sphere holds only about 37% of a neutral H atom's. The spread is the share of the atoms over which the spin lies, by the participation ratio of their spins' sizes. The pattern's standard deviation is that in field of all the ESR lines together, resolved splittings included, from the couplings of all the cell's In, Ga and H, taken as those isotopes, over all directions, at a g of 2 and in a much greater field. It isn't one line's width, and where one nucleus gives most of it, ESR may see separate lines. In, Ga and Zn count as bonded to O within 2.65, 2.35 and 2.5 Å, and to H within 2.45, 2.2 and 2.25, and H to O within 1.3.", "film's_making": "The film is modelled by 8 cubic, periodic and stoichiometric cells of 168 atoms, with no surface and no hydrogen of their own. A learned potential cooled each from a melt, at 10 K/ps from 1,900 to 700 K, at no pressure. r²SCAN relaxed the cells to zero pressure, though a cube keeps a shear stress of about 1 GPa, and aged them: it put a vacancy (neutral, and +2) or a proton at each O, or a hydride beside each metal atom, relaxed, undid that and relaxed again, and kept any form that was over 0.04 eV lower with no O–O or metal–metal bond. A wider search can still find lower ones. A sputtered or ALD film isn't made so, and its structure may differ.", "known_errors": "Such a form is almost never the stable one, and many sites have none. Of about 2,100, 99% lay over the mean of the two neighbouring charges in HSE06, and a neutral H atom by 1.7 to 3.2 eV. In eight small radicals in r²SCAN, each element's largest principal values were on average within 3% of those of PySCF with all electrons. In another, whose spin lies in a p orbital of O, r²SCAN's isotropic part there was 50% too large, and HSE06's 4%. At a Zn with spin in its d shell, the core's term that is left out can exceed the isotropic coupling. In six defects' cells in r²SCAN, four k-points moved the largest isotropic coupling by at most 3%, though in three the gap closed, so a larger cell, which wasn't tried, might not hold the electron so. LAK's and HSE06's values are at r²SCAN's structure, and would differ at their own. No second code has repeated a film.", "lab_check": "Against the largest principal values at ten nuclei, of interstitial Zn in ZnSe, H in CaF₂, muonium in MgO and the radicals ZnH, GaO and InO, HSE06's median miss was 5%, with eight within 30%, which passes our bars of 15% and three quarters. r²SCAN's was 5%, and LAK's 6%. But the only Ga and In among them, in GaO and InO, were 46 and 68% too small in HSE06, 30 and 44% in r²SCAN, and 10 and 12% in LAK. We found no measured coupling of a vacancy, or in a film.", "series": "Hyperfine couplings: oxygen vacancies in amorphous In–Ga–Zn oxide (In:Ga:Zn = 1:3:2)", "cell": {"name": "cell 2, site 142", "atoms_with_no_defect": "In12 Ga36 Zn24 O96", "side_Å": 12.81, "film's_density_g/cm³": 5.48}, "charge": "+1", "metals_about_the_vacant_site_in_the_perfect_film": "InGa2", "atoms_within_4_Å_of_the_defect_or_described_below,_by_their_numbers_in_this_cell,_xyz_in_Å": "the vacant site: 0.00 0.00 0.00; Ga 22: 1.61 0.61 0.50; Ga 42: -0.93 -0.69 1.45; O 75: -2.24 -1.06 0.22; O 155: 2.33 -0.63 -0.63; In 11: -0.35 -0.19 -2.65; O 98: -1.28 0.68 2.63; O 81: 1.84 0.57 2.31; O 136: 0.71 1.62 -2.57; O 105: 0.33 3.13 0.46; O 109: -2.21 0.93 -2.08; O 79: -0.60 -2.21 2.37; O 143: 2.70 1.90 -0.28; Zn 67: -1.83 -2.54 -1.20; O 89: 1.25 -1.51 -2.90; In 1: -3.44 0.66 -0.29; In 8: -1.19 2.75 1.89; O 90: 1.93 -2.89 1.16; O 141: -0.34 -3.64 -0.35; Ga 12: 2.95 -2.30 -0.27; Ga 16: 0.24 -3.58 1.46; Zn 68: 1.91 2.92 -1.68; O 159: -2.96 2.32 0.99; O 128: -1.86 -1.66 -3.02; Ga 37: 3.59 0.74 2.99; Ga 34: -2.52 0.68 4.13", "electrons": "one more than O²⁻, OH⁻, H⁻ and H₂ need", "spin's_spread": {"r²SCAN": 0.053, "LAK": 0.054, "HSE06": 0.047}, "atom_with_the_most_spin_in_its_sphere": {"r²SCAN": "Ga 42", "LAK": "Ga 42", "HSE06": "Ga 42"}, "nuclei,_which_are_any_H_and_the_atoms_with_the_most_spin_or_contact_density": [{"nucleus": "⁶⁹Ga of atom 42", "neighbours": "O at 1.80, 1.84 and 1.84 Å; nearest metal Ga at 3.01 Å", "from_the_defect_Å": 1.86, "in_the_perfect_film": "O at 1.82, 1.85, 1.86 and 1.86 Å; nearest metal Ga at 3.10 Å", "moved_from_there_Å": 0.14, "spin_in_s,_p_and_d": {"r²SCAN": "0.044 0.073 0.012", "LAK": "0.043 0.070 0.012", "HSE06": "0.045 0.076 0.013"}, "isotropic_coupling_MHz": {"r²SCAN": 822, "LAK": 823, "HSE06": 824}, "principal_values_MHz": {"r²SCAN": [770, 772, 925], "LAK": [767, 769, 933], "HSE06": [771, 772, 930]}}, {"nucleus": "⁶⁹Ga of atom 22", "neighbours": "O at 1.82, 1.82 and 1.86 Å; nearest metal Zn at 2.93 Å", "from_the_defect_Å": 1.79, "in_the_perfect_film": "O at 1.83, 1.83, 1.85 and 1.86 Å; nearest metal Zn at 2.95 Å", "moved_from_there_Å": 0.13, "spin_in_s,_p_and_d": {"r²SCAN": "0.043 0.069 0.013", "LAK": "0.042 0.066 0.012", "HSE06": "0.044 0.071 0.014"}, "isotropic_coupling_MHz": {"r²SCAN": 815, "LAK": 805, "HSE06": 803}, "principal_values_MHz": {"r²SCAN": [765, 769, 909], "LAK": [753, 756, 906], "HSE06": [753, 755, 900]}}, {"nucleus": "¹⁷O of atom 81", "neighbours_(and_how_many_O_each_metal_has)": "Ga at 1.82 Å (3 O), Ga at 1.88 Å (5 O), Zn at 2.22 Å (5 O)", "from_the_defect_Å": 3.01, "in_the_perfect_film": "Ga at 1.83 Å (4 O), Ga at 1.86 Å (5 O), Zn at 2.21 Å (5 O)", "moved_from_there_Å": 0.06, "spin_in_s,_p_and_d": {"r²SCAN": "0.007 0.061 0.000", "LAK": "0.007 0.064 0.000", "HSE06": "0.007 0.058 0.000"}, "isotropic_coupling_MHz": {"r²SCAN": -57.7, "LAK": -60.5, "HSE06": -57.1}, "principal_values_MHz": {"r²SCAN": [-45.3, -45.7, -82.0], "LAK": [-48.6, -48.9, -84.2], "HSE06": [-44.8, -45.5, -81.0]}}, {"nucleus": "¹⁷O of atom 155", "neighbours_(and_how_many_O_each_metal_has)": "Ga at 1.81 Å (4 O), Ga at 1.82 Å (3 O), In at 2.20 Å (6 O)", "from_the_defect_Å": 2.49, "in_the_perfect_film": "Ga at 1.79 Å (4 O), Ga at 1.83 Å (4 O), In at 2.12 Å (6 O)", "moved_from_there_Å": 0.38, "spin_in_s,_p_and_d": {"r²SCAN": "0.005 0.054 0.000", "LAK": "0.005 0.058 0.000", "HSE06": "0.005 0.051 0.000"}, "isotropic_coupling_MHz": {"r²SCAN": -40.4, "LAK": -43.5, "HSE06": -39.7}, "principal_values_MHz": {"r²SCAN": [-29.4, -29.6, -62.2], "LAK": [-32.4, -32.6, -65.5], "HSE06": [-29.2, -29.4, -60.5]}}, {"nucleus": "⁶⁹Ga of atom 37", "neighbours": "O at 1.85, 1.88, 1.89, 2.07 and 2.10 Å; nearest metal Ga at 3.08 Å", "from_the_defect_Å": 4.73, "in_the_perfect_film": "O at 1.84, 1.86, 1.88, 2.09 and 2.11 Å; nearest metal Ga at 3.10 Å", "moved_from_there_Å": 0.04, "spin_in_s,_p_and_d": {"r²SCAN": "0.003 0.005 0.002", "LAK": "0.003 0.005 0.002", "HSE06": "0.003 0.005 0.002"}, "isotropic_coupling_MHz": {"r²SCAN": 59.6, "LAK": 58.3, "HSE06": 56.0}, "principal_values_MHz": {"r²SCAN": [55.1, 55.7, 68.0], "LAK": [53.7, 54.2, 67.1], "HSE06": [51.8, 52.2, 64.1]}}, {"nucleus": "⁶⁹Ga of atom 34", "neighbours": "O at 1.78, 1.84, 1.84 and 1.95 Å; nearest metal Zn at 2.95 Å", "from_the_defect_Å": 4.88, "in_the_perfect_film": "O at 1.78, 1.83, 1.84 and 1.94 Å; nearest metal Zn at 2.94 Å", "moved_from_there_Å": 0.04, "spin_in_s,_p_and_d": {"r²SCAN": "0.001 0.003 0.002", "LAK": "0.001 0.003 0.002", "HSE06": "0.001 0.003 0.002"}, "isotropic_coupling_MHz": {"r²SCAN": 24.8, "LAK": 22.4, "HSE06": 23.6}, "principal_values_MHz": {"r²SCAN": [21.6, 22.3, 30.4], "LAK": [19.0, 19.6, 28.4], "HSE06": [20.6, 21.1, 29.1]}}], "ESR_pattern's_standard_deviation_mT": {"whole": {"r²SCAN": 46.5, "LAK": 46.3, "HSE06": 46.3}, "without_the_nucleus_that_adds_most": {"r²SCAN": 32.8, "LAK": 32.5, "HSE06": 32.4}}, "run_times": ["r²SCAN single point with spin, and hyperfine couplings, in VASP (167 atoms): 2,248 s on 16 vCPUs (AMD EPYC).", "LAK single point with spin, and hyperfine couplings, in VASP (167 atoms): 1,504 s on 16 vCPUs (Intel Xeon).", "HSE06 single point with spin, and hyperfine couplings, in VASP (167 atoms): 3,727 s on 32 vCPUs (AMD EPYC)."]}